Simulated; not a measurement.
{"material": "amorphous SiO₂/largely crystalline HfO₂ with an oxide layer of 50% Ba and 50% In, at 3.6×10¹⁴ cations/cm²", "family": "thinner and thicker dipole layers between amorphous silica and largely crystalline hafnia", "design": {"dopant": "Ba", "codopant": "In", "share": 50, "cations": 4}, "added_cations_1e14_per_cm2": {"Ba": 1.81, "In": 1.81}, "method": "Learned potentials made this structure. NEP89 quenched the two films, and PET-MAD relaxed them, and then, with every mass set to 25 u, melted the middle of the stack at 5000 K, held it at 3200 K for 4.5 ps, cooled it to 1400 K in 9 ps and then to 100 K, and relaxed it. r²SCAN at 500 eV (PAW, Γ point, dipole correction) then relaxed it for up to 12 steps, towards 0.12 eV/Å. Atoms tagged 0 stayed where the potentials put them, and those tagged 2 moved as one body. The undoped stacks' and crystalline oxides' values were calculated beforehand in the DFT code, with the same PAW files. A threshold shift is the vacuum step of a blank, which is the same stack with a layer of HfO₂, less this stack's. The blank's layer has as many cations as this one. What HSE06 adds to the blank is taken from a blank with eight. No cell was tested for whether bonds still join the silica to the hafnia.", "check_against_measurements": "At this dose the method failed its check. With La, Al and Y, mean shifts from the blank were 0.165 V off, where predicting no shift gives 0.166, though the three came out in the measured order. From the stack with no layer, which wasn't the check's zero, they were 0.05 V off. The measured values were interpolated or scaled from other doses, and the other elements and quantities are unchecked at this one. No measured shift was compared for Ba. No measured shift was compared for In.", "limits": "There is no silicon channel, gate metal or fixed charge, and the layer was put at the interface by hand. The potentials have no explicit long-range electrostatics. PET-MAD's energies favour large dipoles more than r²SCAN's do, so it probably exaggerates differences between layers. The slab's free faces can set its gap. The melt's height is fixed by an assumed volume for each oxide, which the added thickness mostly repeats.", "note": "This is one small glass. Its step scatters from glass to glass by 0.6 to 1.2 V, depending on the layer, so only the mean of many is a prediction. A state's shares are as the DFT code divides it among the atoms, and another division would give other shares.", "zero_of_the_shifts": "The blank only adds HfO₂ to HfO₂, which should shift nothing, yet its vacuum step lies 0.21 ± 0.05 V from that of the stack with no layer, for an unknown cause. So the zero of these shifts is unsure by about that much, and those from the blank were mostly more negative than the measured ones.", "threshold_shift_of_all_cells_V": {"mean": -0.468, "standard_error": 0.082, "cells": 128, "mean_from_the_stack_with_no_layer": -0.255}, "r2SCAN": {"vacuum_step_hafnia_less_silica_eV": -0.148, "slab_gap_eV": 2.285, "highest_filled_state_shares": {"O": 0.95, "Si": 0.0, "Hf": 0.05, "Ba": 0.0, "In": 0.0}, "lowest_empty_state_shares": {"O": 0.51, "Si": 0.05, "Hf": 0.02, "Ba": 0.0, "In": 0.42}, "threshold_shift_V": -1.644, "largest_force_left_eV_per_angstrom": 0.512, "dopants": {"Ba": {"effective_coordination_number": 5.35, "oxygen_bond_angstrom": 2.771, "share_of_its_oxygens_on_Si": 0.36, "share_of_its_oxygens_on_Hf": 0.73}, "In": {"effective_coordination_number": 4.81, "oxygen_bond_angstrom": 2.159, "share_of_its_oxygens_on_Si": 0.4, "share_of_its_oxygens_on_Hf": 0.9}}, "Si_O_Si_bridges": 40, "oxygens_on_one_Si": 16, "O_O_bonds": 0}, "structure_from_the_learned_potentials": {"cell_angstrom": [10.5, 10.5, 28.0], "elements": "O Si O O O O O O O O O O O Si Si Si O O Si Si O O O O Si Si O Si Si O Si O Si O O O O Si O Si Si O O O Si O O O O O Si O O O O O O O Si O Si O Si O O Si Si Si Si O O O O Hf O O O Hf O O O Hf O O Hf O O Hf Hf O O Hf O O O O Hf O O O O Hf Hf O Hf O Hf Hf O Hf O O O Hf O O Hf O O Hf O O O Hf Hf O Hf O O O O Hf Hf O O Hf O O O O O Hf O O O O Ba O O In Ba O In", "tags": "100110001110111100110010000011100110110001111101011010011110000111001100121121222111221122211111122121222221211212221121221121112212211221112221111111111", "positions_angstrom": [[9.194, 0.228, 11.565], [8.002, 7.991, 6.013], [7.133, 3.147, 7.384], [7.699, 6.757, 9.547], [2.475, 6.455, 10.773], [8.863, 3.274, 5.476], [6.727, 7.056, 5.626], [1.797, 2.548, 8.463], [0.909, 9.353, 11.404], [1.941, 3.239, 15.702], [5.07, 5.814, 10.078], [3.029, 1.208, 6.549], [9.204, 8.213, 16.769], [10.184, 9.953, 10.562], [3.382, 3.237, 14.894], [0.762, 4.299, 16.278], [7.755, 9.486, 5.351], [6.931, 1.698, 5.127], [8.187, 0.86, 12.642], [6.327, 9.135, 12.022], [6.109, 5.636, 7.759], [7.339, 0.576, 7.487], [9.907, 2.746, 10.306], [2.779, 5.827, 8.364], [5.842, 5.8, 6.172], [6.678, 1.872, 8.254], [9.803, 2.257, 7.932], [6.895, 0.259, 5.928], [4.615, 9.173, 9.546], [10.045, 6.46, 11.041], [1.028, 6.013, 11.482], [10.271, 7.116, 8.144], [10.006, 3.238, 6.613], [2.442, 1.114, 11.362], [6.806, 0.04, 12.734], [5.298, 10.439, 5.931], [7.725, 4.453, 10.769], [8.325, 2.949, 10.668], [10.113, 4.796, 7.059], [2.876, 5.554, 6.765], [8.895, 7.682, 8.802], [7.243, 2.102, 9.742], [6.405, 5.588, 12.787], [5.792, 9.678, 10.547], [0.262, 6.74, 14.277], [0.979, 0.227, 14.944], [8.03, 8.326, 7.597], [3.658, 3.983, 10.606], [1.516, 6.285, 6.18], [7.634, 8.172, 11.864], [2.408, 9.989, 11.564], [4.183, 9.732, 8.096], [0.378, 0.472, 9.49], [0.881, 2.665, 5.964], [4.234, 6.1, 6.041], [9.324, 8.873, 9.768], [2.896, 9.63, 13.051], [5.368, 8.423, 13.037], [3.393, 5.476, 9.871], [3.01, 3.944, 6.571], [10.464, 6.344, 6.72], [6.355, 4.455, 5.356], [4.367, 0.51, 7.134], [1.106, 4.417, 11.262], [3.284, 9.192, 10.44], [6.14, 6.558, 9.053], [2.219, 2.569, 6.883], [7.271, 3.165, 5.771], [0.326, 2.027, 9.118], [5.283, 7.863, 8.871], [9.401, 7.14, 5.714], [5.075, 1.674, 8.037], [7.383, 7.29, 19.238], [9.198, 10.081, 22.445], [4.024, 2.216, 19.127], [5.746, 1.545, 17.128], [5.698, 8.617, 21.052], [9.285, 0.974, 18.646], [2.198, 0.84, 20.865], [2.199, 3.365, 21.054], [7.449, 0.874, 22.821], [5.661, 6.25, 18.683], [3.885, 7.374, 19.242], [5.451, 7.461, 17.099], [7.447, 7.499, 21.342], [3.946, 6.125, 22.813], [2.144, 7.53, 17.216], [2.963, 10.442, 14.832], [2.198, 10.082, 22.447], [3.949, 8.933, 22.873], [9.196, 0.834, 20.862], [6.032, 0.58, 18.795], [3.315, 3.905, 13.392], [8.665, 0.902, 14.164], [7.689, 9.94, 18.473], [7.544, 1.961, 19.242], [8.229, 6.331, 12.029], [3.948, 0.875, 22.817], [2.198, 8.615, 21.054], [0.74, 5.581, 15.306], [5.699, 6.091, 20.86], [2.113, 6.152, 18.694], [3.948, 2.25, 21.346], [9.198, 3.36, 21.057], [5.698, 4.834, 22.442], [7.445, 3.684, 22.872], [3.947, 7.501, 21.344], [9.127, 8.153, 18.704], [7.447, 8.933, 22.868], [3.805, 8.604, 17.492], [3.877, 5.012, 18.391], [0.449, 3.682, 22.872], [4.263, 10.064, 18.753], [5.699, 10.083, 22.445], [9.2, 8.612, 21.054], [0.445, 6.123, 22.822], [10.25, 1.797, 14.952], [9.941, 3.402, 16.087], [9.202, 6.084, 20.861], [0.373, 9.409, 16.502], [2.192, 6.089, 20.863], [3.949, 3.684, 22.871], [0.36, 7.201, 19.247], [2.065, 2.947, 12.09], [0.448, 7.495, 21.347], [0.604, 8.173, 14.893], [4.963, 3.405, 17.649], [1.112, 4.723, 17.768], [0.449, 8.931, 22.873], [7.448, 6.126, 22.813], [2.284, 10.228, 17.012], [2.198, 4.833, 22.445], [7.447, 2.247, 21.347], [6.439, 4.56, 18.044], [1.312, 6.505, 13.013], [0.448, 2.247, 21.346], [5.698, 3.367, 21.051], [0.656, 2.483, 13.312], [4.456, 4.015, 15.775], [0.515, 1.902, 19.141], [5.701, 0.841, 20.865], [9.198, 4.832, 22.445], [0.446, 0.872, 22.817], [9.637, 0.633, 16.642], [10.428, 9.745, 18.611], [9.25, 6.495, 13.718], [4.031, 6.768, 14.125], [4.276, 9.186, 15.577], [7.97, 2.397, 12.16], [5.607, 4.28, 11.527], [7.033, 9.427, 15.556], [3.765, 1.693, 14.623], [2.384, 0.897, 18.762]]}, "structure_after_r2SCAN": {"cell_angstrom": [10.5, 10.5, 28.0], "elements": "O Si O O O O O O O O O O O Si Si Si O O Si Si O O O O Si Si O Si Si O Si O Si O O O O Si O Si Si O O O Si O O O O O Si O O O O O O O Si O Si O Si O O Si Si Si Si O O O O Hf O O O Hf O O O Hf O O Hf O O Hf Hf O O Hf O O O O Hf O O O O Hf Hf O Hf O Hf Hf O Hf O O O Hf O O Hf O O Hf O O O Hf Hf O Hf O O O O Hf Hf O O Hf O O O O O Hf O O O O Ba O O In Ba O In", "tags": "100110001110111100110010000011100110110001111101011010011110000111001100121121222111221122211111122121222221211212221121221121112212211221112221111111111", "positions_angstrom": [[9.266, 0.159, 11.567], [8.002, 7.991, 6.013], [7.133, 3.147, 7.384], [7.755, 6.704, 9.536], [2.46, 6.257, 10.823], [8.863, 3.274, 5.476], [6.727, 7.056, 5.626], [1.797, 2.548, 8.463], [1.044, 9.374, 11.418], [2.686, 3.905, 15.3], [5.097, 5.831, 10.106], [3.029, 1.208, 6.549], [9.838, 7.884, 16.842], [10.286, 9.922, 10.574], [4.09, 3.236, 14.794], [1.315, 4.216, 16.208], [7.755, 9.486, 5.351], [6.931, 1.698, 5.127], [8.265, 0.736, 12.687], [6.415, 9.075, 11.882], [6.109, 5.636, 7.759], [7.339, 0.576, 7.487], [9.875, 2.735, 10.314], [2.779, 5.827, 8.364], [5.842, 5.8, 6.172], [6.678, 1.872, 8.254], [9.803, 2.257, 7.932], [6.895, 0.259, 5.928], [4.722, 9.172, 9.515], [10.132, 6.15, 11.148], [1.101, 5.687, 11.589], [10.271, 7.116, 8.144], [10.006, 3.238, 6.613], [2.701, 1.021, 11.204], [6.903, -0.135, 12.795], [5.298, 10.439, 5.931], [7.706, 4.384, 10.872], [8.301, 2.884, 10.716], [10.113, 4.796, 7.059], [2.876, 5.554, 6.765], [8.895, 7.682, 8.802], [7.242, 2.076, 9.739], [6.568, 5.66, 12.872], [5.932, 9.768, 10.435], [0.418, 6.609, 14.379], [1.466, -0.007, 15.032], [8.03, 8.326, 7.597], [3.757, 3.928, 10.533], [1.516, 6.285, 6.18], [7.765, 8.151, 11.814], [2.587, 9.923, 11.539], [4.183, 9.732, 8.096], [0.409, 0.481, 9.501], [0.881, 2.665, 5.964], [4.234, 6.1, 6.041], [9.436, 8.811, 9.791], [3.124, 9.662, 13.031], [5.284, 8.208, 12.505], [3.439, 5.406, 9.857], [3.01, 3.944, 6.571], [10.464, 6.344, 6.72], [6.355, 4.455, 5.356], [4.367, 0.51, 7.134], [1.255, 4.09, 11.421], [3.406, 9.063, 10.425], [6.18, 6.533, 9.074], [2.219, 2.569, 6.883], [7.271, 3.165, 5.771], [0.319, 2.04, 9.135], [5.412, 7.882, 8.836], [9.401, 7.14, 5.714], [5.075, 1.674, 8.037], [8.045, 6.981, 19.264], [9.867, 9.775, 22.47], [4.718, 1.951, 19.125], [6.425, 1.261, 17.137], [6.367, 8.311, 21.077], [9.91, 0.685, 18.696], [2.867, 0.534, 20.89], [2.868, 3.059, 21.079], [8.117, 0.568, 22.846], [6.326, 6.002, 18.696], [4.534, 7.107, 19.234], [6.151, 7.312, 17.15], [8.116, 7.193, 21.367], [4.615, 5.819, 22.838], [2.815, 7.23, 17.173], [3.452, 10.285, 14.86], [2.867, 9.776, 22.472], [4.618, 8.627, 22.898], [9.865, 0.528, 20.887], [6.679, 0.305, 18.824], [4.158, 3.652, 13.152], [8.91, 0.749, 14.15], [8.314, 9.639, 18.544], [8.189, 1.681, 19.258], [8.331, 6.326, 12.138], [4.617, 0.569, 22.842], [2.867, 8.309, 21.08], [0.567, 5.468, 15.505], [6.368, 5.785, 20.885], [2.792, 5.873, 18.697], [4.617, 1.944, 21.371], [9.867, 3.054, 21.082], [6.367, 4.528, 22.467], [8.114, 3.378, 22.897], [4.615, 7.195, 21.369], [9.796, 7.815, 18.775], [8.116, 8.627, 22.894], [4.448, 8.342, 17.462], [4.553, 4.738, 18.342], [1.118, 3.376, 22.897], [4.89, 9.801, 18.732], [6.368, 9.777, 22.47], [9.868, 8.306, 21.079], [1.114, 5.817, 22.847], [10.639, 1.43, 14.93], [10.807, 2.944, 16.142], [9.87, 5.778, 20.886], [0.95, 9.147, 16.565], [2.861, 5.783, 20.888], [4.618, 3.378, 22.896], [1.059, 6.918, 19.266], [2.5, 2.768, 12.094], [1.116, 7.189, 21.372], [1.086, 7.976, 14.883], [5.675, 3.154, 17.616], [1.769, 4.506, 17.709], [1.118, 8.625, 22.898], [8.116, 5.82, 22.838], [2.89, 9.98, 17.005], [2.866, 4.527, 22.47], [8.116, 1.941, 21.372], [7.125, 4.321, 18.042], [1.41, 6.125, 13.135], [1.117, 1.941, 21.371], [6.367, 3.061, 21.076], [1.247, 2.181, 13.441], [5.288, 3.743, 15.7], [1.162, 1.588, 19.142], [6.37, 0.535, 20.89], [9.867, 4.526, 22.47], [1.115, 0.566, 22.842], [10.084, 0.269, 16.642], [11.055, 9.451, 18.631], [9.388, 6.66, 13.806], [4.123, 6.785, 14.003], [4.759, 8.915, 15.465], [7.971, 2.259, 12.193], [5.668, 4.309, 11.669], [7.722, 9.083, 15.745], [4.059, 1.616, 14.757], [3.056, 0.642, 18.79]]}, "run_times": ["melt and quench of 2 cells with the learned potential PET-MAD, 64 runs (153 atoms): 2,117 to 4,718 s each on 4 vCPUs (AMD EPYC, Intel Xeon).", "r²SCAN relaxation, 128 runs (153 atoms): 93 to 873 s each on 16 vCPUs (AMD EPYC, Intel Xeon).", "HSE06 single point, 4 runs (153 atoms): 339 to 853 s each on 16 vCPUs (AMD EPYC, Intel Xeon)."]}